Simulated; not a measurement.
{"formula": "Ti(PO4)F", "space_group": "C2/c", "property": "relaxed structure and formation energy", "method": {"name": "r²SCAN", "program": "dft", "known_error": "On oxides and halides in our tests, it missed measured formation enthalpies by 0.07 eV per atom and volumes by 1% on average. Its competing phases and elements may have used any of our builds. Put on one zero, their energies agreed within 0.13 meV per atom in nine of ten, but about one magnetic run in fifty ended in another state."}, "notes": ["The hull is built from a list of measured and predicted phases of these elements, in the same method. Most of those were relaxed by a learned potential and then loosely by DFT, which in a few left the potential's cell as it was.", "In our tests the cohesive energies of 22 transition metals missed by 0.4 eV per atom on average, and a compound carries its elements' errors in proportion.", "A label such as O1 counts that element's sites, in the structure's order.", "The relaxed crystal is itself among the listed phases, one from the Materials Project.", "In a wide-gap oxide of Ti, V, Nb, Ta, Mo or W, the gap in r²SCAN is typically 0 to 15% below the measured edge of absorption, by our tests."], "values": {"formation_energy_eV_per_atom": -2.951, "energy_above_hull_meV_per_atom": 0, "cohesive_energy_eV_per_atom": 5.85, "band_gap_eV": 3.02, "gap_is_direct": false, "least_direct_gap_eV": 3.13, "density_g_per_cm3": 3.21, "volume_Å3_per_atom": 11.97, "magnetic_order": "none", "dimensions_of_bonding": 3, "is_polar": false, "nearest_neighbours_Å": {"P–O": 1.53, "Ti–O": 1.9, "Ti–F": 1.95}, "neighbours": {"Ti": "4 O (2 at 1.90 and 2 at 1.91 Å) and 2 F at 1.95 Å [TiO₄F₂ octahedron]", "P": "4 O (2 at 1.53 and 2 at 1.54 Å)", "O1": "1 P at 1.53 Å and 1 Ti at 1.91 Å (P–O–Ti 143°)", "O2": "1 P at 1.54 Å and 1 Ti at 1.90 Å (P–O–Ti 145°)", "F": "2 Ti at 1.95 Å (145° apart)"}, "shortest_distances_of_other_pairs_Å": {"Ti–Ti": 3.73}, "lowest_mixture_of_other_formulas": [{"formula": "TiP2O7", "space_group": "P2_1/c", "share_of_atoms": 0.714, "formation_energy_eV_per_atom": -2.691, "structure_is_by_analogy": true}, {"formula": "TiOF2", "space_group": "P3_121", "share_of_atoms": 0.286, "formation_energy_eV_per_atom": -3.565, "structure_is_from": "our own calculations"}], "energy_above_that_mixture_meV_per_atom": -10}, "structure": {"cell": {"a": 7.334, "b": 7.122, "c": 7.317, "beta": 118.73}, "sites": [["Ti", "4c", 0.25, 0.25, 0], ["P", "4e", 0, 0.1286, 0.25], ["O", "8f", 0.1034, 0.2539, 0.1567], ["O", "8f", 0.1644, 0.0027, 0.4199], ["F", "4e", 0, 0.6684, 0.25]], "relaxed_in": "r²SCAN", "before_relaxation": {"source": "a calculated one from the Materials Project", "space_group": "P-1", "cell": {"a": 5.246, "b": 5.247, "c": 7.451, "alpha": 107.04, "beta": 109.4, "gamma": 95.77}, "sites": [["Ti", "1a", 0, 0, 0], ["Ti", "1h", 0.5, 0.5, 0.5], ["P", "2i", 0.1175, 0.4297, 0.7621], ["O", "2i", 0.1415, 0.2585, 0.9012], ["O", "2i", 0.1845, 0.6467, 0.395], ["O", "2i", 0.1897, 0.7385, 0.8875], ["O", "2i", 0.3213, 0.368, 0.6547], ["F", "2i", 0.3189, 0.159, 0.2634]]}}, "notes_on_the_results": {"notes": ["DFT reaches this structure both by itself and after a learned potential has taken the relaxation's first steps. No distortion of lower symmetry was looked for, except any that an order of spins or orbitals brings, so the crystal may be unstable against one.", "The crystal's relaxation began in space group P-1 with 14 atoms in the primitive cell, and ended within 0.03 Å of the higher symmetry of space group C2/c.", "Through its 4 O and 2 F, Ti shares corners with 2 Ti (Ti–F–Ti 145°) and 4 P. Through its 4 O, P shares corners with 4 Ti.", "The formation energy is relative to ω-Ti (lower in r²SCAN than its usual form), black P (measured enthalpies usually start from red P or else from white P, which lies higher), O₂ molecules and F₂ molecules.", "No other structure of this formula was found to lie lower.", "No moments survive from a start with parallel spins.", "The band gap is indirect, from Γ to the zone-boundary point k = (0.5, 0.5, −0.5). The least direct gap lies at the zone-boundary point k = (0.5, 0.5, −0.5). Here k is in the reciprocal axes of the conventional cell."]}, "run_times": {"relaxation_and_ground_state": ["The learned potential PET-MAD, first guess at the structure, which DFT may not use (14 atoms): 15 s on 4 vCPUs (AMD EPYC).", "r²SCAN single point (14 atoms, 72 k-points, spin-polarised): 8 s on 16 vCPUs (AMD EPYC).", "r²SCAN single point (14 atoms, 60 k-points, spin-polarised): 15 s on 4 vCPUs (AMD EPYC).", "r²SCAN relaxation, 4 runs (14 atoms): from 8 s (45 k-points, 8 steps) to 19 s (240 k-points, 2 steps) on 16 vCPUs (AMD EPYC), summing to 53 s.", "r²SCAN single point with band energies, 2 runs (14 atoms, 72 k-points): 5 s (bands at 51 k-points) and 11 s (bands at 215 k-points) on 16 vCPUs (AMD EPYC).", "r²SCAN single point with band energies (14 atoms, 72 k-points, bands at 15 k-points): 12 s on 4 vCPUs (AMD EPYC).", "Together these used 23 vCPU-minutes."]}}